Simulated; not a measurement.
{"formula": "Be2Ge2AsP3", "space_group": "C2", "property": "quasiparticle band gap", "method": {"name": "G₀W₀ from r²SCAN, without phonons or spin–orbit coupling, but for the values that name the coupling", "program": "dft", "known_error": "In our tests on 44 semiconductors without heavy atoms, none an oxide, G₀W₀ from r²SCAN missed the measured band gap by 0.15 eV on average, and was more often too wide."}, "notes": ["For the gap with spin–orbit coupling, each band edge is moved as the coupling moves it in r²SCAN.", "The DFT code gives the quasiparticle levels, and our own scripts extrapolate them in plane waves and k-points and interpolate them onto a denser mesh of k-points.", "Coordinates of k are in the reciprocal axes of the conventional cell."], "structure": {"cell": {"a": 11.739, "b": 5.235, "c": 5.241, "beta": 116.47}, "sites": [["Be", "4c", 0.1283, 0, 0.87], ["Ge", "4c", 0.1265, 0.513, 0.3815], ["As", "2a", 0, 0.2265, 0], ["P", "2b", 0, 0.7838, 0.5], ["P", "4c", 0.2499, 0.2571, 0.7739]], "relaxed_in": "r²SCAN", "starting_structure": "a calculated one from the Open Quantum Materials Database"}, "values": {"band_gap_eV": 1.69, "gap_type": "indirect", "valence_top_at": "Γ", "conduction_bottom_at": "near k = (0.89, 0, 0)", "least_direct_gap_eV": 2.01, "least_direct_gap_at": "Γ", "numerical_error_eV": 0.06, "quasiparticle_weight_at_valence_top": 0.78, "quasiparticle_weight_at_conduction_bottom": 0.79, "gap_between_the_same_states_in_r²SCAN_eV": 1.03, "gap_between_the_same_states_with_bare_exchange_eV": 6.2, "band_gap_with_spin_orbit_eV": 1.66, "least_direct_gap_with_spin_orbit_eV": 1.97}, "ground_state": {"method": "r²SCAN", "program": "dft", "energy_above_hull_meV_per_atom": 4, "band_gap_eV": 1.03, "magnetic_order": "none"}, "notes_on_the_results": {"notes": ["On 100 k-points, with the screening and the empty bands cut off at 100 eV, G₀W₀'s gap is an unconverged 1.57 eV. Extrapolating the mesh, from 32 and 100 points, changes that by +0.01 eV. Extrapolating the basis, by runs with harder PAW files and cutoffs of up to 260 eV on a coarser mesh, and by a remainder that is fitted to higher cutoffs in small cells, changes it by +0.11 eV. An edge lies between the mesh's points, where the correction is interpolated. The numerical error is about ±0.06 eV, mostly from the basis."]}, "run_times": {"this_property": ["G₀W₀@r²SCAN quasiparticle energies with their ground state, 4 runs (8 atoms): from 14 s (8 k-points, 358 bands, 100 eV screening cutoff) to 57 s (8 k-points, 727 bands, 165 eV screening cutoff) on 4 vCPUs (Intel Xeon), summing to 2.4 min.", "G₀W₀@r²SCAN quasiparticle energies with their ground state, 2 runs (8 atoms): 39 s (100 k-points, 358 bands, 100 eV screening cutoff) and 55 s (8 k-points, 1,405 bands, 260 eV screening cutoff) on 16 vCPUs (Intel Xeon).", "r²SCAN single point with band energies, 2 runs (8 atoms, 72 k-points): 5 s (bands at 4 k-points) and 11 s (bands at 32 k-points) on 4 vCPUs (Intel Xeon 6975P-C).", "r²SCAN+SOC single point with band energies (8 atoms, 72 k-points, with a search for the band edges over many further k-points): 21 s on 4 vCPUs (Intel Xeon 6975P-C).", "Together these used 37 vCPU-minutes."]}}